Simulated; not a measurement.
{"material": "amorphous La₂Si₂O₇ on monolayer WSe₂", "family": "amorphous insulators on monolayer channels", "design": {"channel": "WSe2", "host": "Si", "guest": "La", "share": 0.5, "nitrogen": 0}, "what": "one periodic stack of amorphous La₂Si₂O₇ and monolayer WSe₂, with two interfaces", "formula": "La22W12H8O81Se24Si22", "method": "A stack is periodic, with one perfect trigonal prismatic sheet of 12 formula units between the two faces of a film of the insulator. The film was melted and quenched alone by the learned potential PET-MAD, with every mass set to 25 u, and four hydrogens on each face, which extra anions balance (two H₂O in an oxide). Restraints kept it within 21 Å, the anions apart, and each hydrogen on an anion near its face. That potential, with D3's dispersion, laid the sheet on the film and set the stack's height. Then r²SCAN+rVV10 relaxed its atoms for up to about eight steps at Γ, and r²SCAN at one other k-point lined up the sheet and the film's middle by the potentials at their atoms. The insulator's edges are medians over 6 cells of the glass alone, which PET-MAD quenched and r²SCAN relaxed. They are from PBE0 with 1/ε∞ of exact exchange, in one snapshot of PET-MAD's zero-point and 300 K vibrations. The sheet is cut from the 2H crystal, as r²SCAN+rVV10 relaxes that. Its edges are the free sheet's in HSE06, each moved as spin–orbit coupling moves r²SCAN's. The code is our DFT code, but for the crystal, the spin–orbit shifts and the glass's ε∞, which are VASP's.", "check_against_measurements": {"summary": "This method failed its check, against 20 barriers for holes by photoemission on MoS₂ and WS₂ of one or more layers. A change of insulator was 1.31 eV off (root mean square), where 0.5 was allowed and predicting no change gives 1.28. The values were 1.0 eV off, and the worst, one each of TiO₂ and ZnO, 2.5 eV. Three changes of channel on silica were 0.95 eV off, against 0.57. Six conduction edges by internal photoemission were from 0.4 eV too low to 1.4 eV too high. These figures are from before hydrogen was tethered to the anions in the melt. The channel's gap, which the barrier for electrons subtracts, is unchecked, as are the density, the permittivity and the bonds.", "properties": {}}, "caveats": ["The barriers rest on the dipoles of the film's faces, which the potential and the assumed amount of hydrogen set, and the standard errors leave that out. The potential feels no long-range field, and nothing keeps a film unpolarised. So a stack's barriers are for the film's middle, between faces whose own can differ by 2 eV. An insulator that is grown on a sheet may meet it quite differently, and its screening of the sheet's gap isn't included.", "A stack has a gap if r²SCAN gives it over 0.3 eV at its one k-point. The others are averaged in, and the mean is unsound if they are the majority.", "By our own rule, a cell is partly crystallised if its cations' strongest Bragg peak is over half a perfect crystal's. Glassy ones have 0.15 to 0.4 of it, and some lie between.", "The hybrid's gaps of these glasses can miss those of real films by about 2 eV either way. Silica's is 9.9 eV against a measured 8.9 (Afanas'ev and Stesmans, 2000).", "The quick quench leaves defects in some films, such as molecules of water, or silicon with under four anions."], "against_photoemission": "This very pair wasn't compared. In the check's SiO₂ on multilayer WSe₂, the insulator's conduction edge over the channel's valence edge is 0.41 eV below one group's measured value. This design may miss by another amount.", "this_stack": {"electron_barrier_ev": 2.052, "hole_barrier_ev": 2.933, "r2scan_gap_at_one_k_point_ev": 2.293}, "mean_of_all_stacks": {"electron_barrier_ev": 2.345, "hole_barrier_ev": 2.643, "percent_with_a_gap": 100.0}, "partly_crystallised": false, "strongest_bragg_peak_of_the_cations": 0.204, "closest_pair_across_without_hydrogen": {"atoms": "Se–O", "angstrom": 2.89}, "hydrogens_on_no_anion": 0, "oxygens_with_two_or_more_hydrogens": 1, "silicons_with_under_four_anions": 0, "quench_ps": 14.4, "structure_from_learned_potential": {"lattice_angstrom": [[11.424, 0.0, 0.0], [-5.712, 9.894, 0.0], [0.0, 0.0, 26.496]], "sites_fractional": [["W", 0.1488, 0.6283, 0.0554], ["Se", 0.8157, 0.2949, 0.9925], ["Se", 0.8153, 0.2968, 0.1183], ["W", 0.3158, 0.9645, 0.0559], ["Se", 0.9833, 0.6294, 0.9922], ["Se", 0.9816, 0.6273, 0.1167], ["W", 0.1495, 0.1293, 0.0559], ["Se", 0.8158, 0.7963, 0.9928], ["Se", 0.8164, 0.7954, 0.1185], ["W", 0.3158, 0.4622, 0.0561], ["Se", 0.9823, 0.1286, 0.9933], ["Se", 0.9825, 0.129, 0.1187], ["W", 0.4837, 0.7965, 0.0564], ["Se", 0.1487, 0.4605, 0.9936], ["Se", 0.1481, 0.462, 0.1183], ["W", 0.4826, 0.2969, 0.0554], ["Se", 0.1495, 0.9632, 0.9928], ["Se", 0.1483, 0.9618, 0.1186], ["W", 0.6492, 0.6294, 0.0557], ["Se", 0.3155, 0.2962, 0.9929], ["Se", 0.3162, 0.296, 0.1187], ["W", 0.8158, 0.9623, 0.056], ["Se", 0.482, 0.6296, 0.9934], ["Se", 0.4825, 0.6293, 0.1188], ["W", 0.6493, 0.1299, 0.0557], ["Se", 0.3178, 0.7981, 0.9943], ["Se", 0.315, 0.7961, 0.1183], ["W", 0.8149, 0.4618, 0.0547], ["Se", 0.4827, 0.13, 0.9929], ["Se", 0.4826, 0.1309, 0.1182], ["W", 0.9825, 0.7959, 0.0553], ["Se", 0.6486, 0.4632, 0.9922], ["Se", 0.65, 0.4629, 0.1181], ["W", 0.9815, 0.2949, 0.0559], ["Se", 0.6494, 0.9625, 0.9933], ["Se", 0.6495, 0.9636, 0.1189], ["O", 0.5794, 0.0582, 0.8009], ["O", 0.1642, 0.7627, 0.5792], ["O", 0.9944, 0.4695, 0.5753], ["O", 0.0112, 0.0829, 0.5275], ["O", 0.6284, 0.4556, 0.335], ["Si", 0.8877, 0.0987, 0.3704], ["Si", 0.4142, 0.5927, 0.3296], ["Si", 0.8852, 0.5918, 0.2501], ["La", 0.1809, 0.4275, 0.4064], ["Si", 0.4596, 0.907, 0.7846], ["Si", 0.0905, 0.7981, 0.266], ["O", 0.8238, 0.3451, 0.6455], ["O", 0.2598, 0.016, 0.5636], ["La", 0.2483, 0.2368, 0.5303], ["O", 0.2637, 0.6683, 0.4384], ["O", 0.5375, 0.8289, 0.7658], ["Si", 0.5801, 0.8366, 0.6526], ["O", 0.1539, 0.372, 0.4979], ["O", 0.0676, 0.356, 0.6447], ["O", 0.1047, 0.859, 0.684], ["O", 0.5666, 0.1453, 0.6103], ["Si", 0.8284, 0.8249, 0.3671], ["O", 0.0694, 0.5143, 0.36], ["La", 0.166, 0.2424, 0.7182], ["Si", 0.2357, 0.6654, 0.8367], ["Si", 0.6604, 0.2414, 0.6548], ["Si", 0.5695, 0.8586, 0.5363], ["Si", 0.6705, 0.1551, 0.3895], ["La", 0.5081, 0.2073, 0.7639], ["O", 0.3638, 0.9329, 0.7447], ["O", 0.8964, 0.4616, 0.241], ["O", 0.873, 0.1918, 0.5844], ["O", 0.4327, 0.7431, 0.332], ["Si", 0.7182, 0.682, 0.6795], ["O", 0.1291, 0.6023, 0.6672], ["La", 0.6035, 0.5345, 0.4389], ["La", 0.0572, 0.6777, 0.4018], ["O", 0.5155, 0.0367, 0.2348], ["O", 0.8112, 0.5264, 0.428], ["La", 0.1677, 0.1544, 0.3113], ["O", 0.9869, 0.4712, 0.4672], ["O", 0.2905, 0.0299, 0.3774], ["Si", 0.0195, 0.9368, 0.6904], ["O", 0.9461, 0.8153, 0.3968], ["O", 0.5867, 0.7046, 0.6769], ["O", 0.0542, 0.0653, 0.655], ["O", 0.9882, 0.7301, 0.2171], ["O", 0.8586, 0.8271, 0.6797], ["O", 0.1448, 0.9536, 0.2789], ["La", 0.4438, 0.5767, 0.7553], ["O", 0.3528, 0.8251, 0.831], ["O", 0.7574, 0.7178, 0.3228], ["O", 0.2588, 0.5656, 0.8007], ["O", 0.9106, 0.085, 0.4294], ["O", 0.0936, 0.2429, 0.2458], ["O", 0.0405, 0.993, 0.7479], ["O", 0.4102, 0.2248, 0.3014], ["La", 0.3909, 0.9861, 0.2997], ["O", 0.4178, 0.3949, 0.7008], ["O", 0.2268, 0.6185, 0.8945], ["La", 0.3371, 0.9461, 0.6413], ["O", 0.4439, 0.5695, 0.3893], ["O", 0.7303, 0.5646, 0.2476], ["O", 0.2208, 0.7797, 0.2674], ["O", 0.2225, 0.2176, 0.4001], ["O", 0.2504, 0.5965, 0.2267], ["O", 0.7241, 0.6046, 0.6309], ["La", 0.8959, 0.8669, 0.4793], ["O", 0.3122, 0.3464, 0.7936], ["O", 0.2971, 0.0852, 0.8115], ["Si", 0.5283, 0.2937, 0.3419], ["O", 0.651, 0.1633, 0.7072], ["O", 0.7007, 0.4149, 0.7865], ["Si", 0.4429, 0.3031, 0.6606], ["O", 0.4779, 0.2865, 0.4004], ["Si", 0.2012, 0.5162, 0.6494], ["O", 0.6011, 0.3407, 0.6715], ["La", 0.0567, 0.4232, 0.2813], ["O", 0.9866, 0.8407, 0.5748], ["O", 0.5605, 0.0557, 0.43], ["O", 0.6068, 0.2052, 0.3441], ["O", 0.0063, 0.2362, 0.3461], ["O", 0.7187, 0.9693, 0.6693], ["O", 0.5148, 0.5791, 0.2876], ["O", 0.864, 0.6822, 0.8085], ["O", 0.8001, 0.2849, 0.4144], ["O", 0.2966, 0.5538, 0.6012], ["O", 0.4128, 0.3248, 0.6031], ["O", 0.4392, 0.8245, 0.6605], ["La", 0.9166, 0.2175, 0.4957], ["O", 0.7244, 0.3229, 0.5], ["La", 0.1482, 0.8698, 0.779], ["La", 0.4935, 0.8027, 0.4174], ["O", 0.72, 0.958, 0.515], ["O", 0.9078, 0.5829, 0.7244], ["Si", 0.6537, 0.5783, 0.2965], ["O", 0.7141, 0.7963, 0.41], ["O", 0.471, 0.9204, 0.5419], ["O", 0.4835, 0.7148, 0.507], ["O", 0.353, 0.1501, 0.6844], ["O", 0.4514, 0.4246, 0.5018], ["O", 0.9752, 0.252, 0.7506], ["O", 0.7146, 0.6677, 0.51], ["Si", 0.9386, 0.3372, 0.61], ["O", 0.6936, 0.6133, 0.7353], ["Si", 0.3198, 0.1552, 0.4132], ["La", 0.9592, 0.6358, 0.6271], ["La", 0.8752, 0.9834, 0.5951], ["O", 0.8952, 0.9757, 0.3406], ["O", 0.2515, 0.4918, 0.7044], ["Si", 0.8268, 0.4095, 0.4548], ["Si", 0.1299, 0.8687, 0.5482], ["O", 0.0938, 0.8237, 0.4897], ["O", 0.2676, 0.4615, 0.3194], ["La", 0.0465, 0.4829, 0.7477], ["La", 0.2048, 0.6029, 0.5231], ["La", 0.539, 0.5653, 0.5675], ["O", 0.733, 0.0717, 0.3607], ["Si", 0.7909, 0.5624, 0.7638], ["O", 0.9716, 0.6757, 0.3036], ["O", 0.33, 0.1342, 0.473], ["La", 0.7597, 0.0664, 0.7481], ["O", 0.6077, 0.8156, 0.5926], ["La", 0.5096, 0.1298, 0.5163], ["O", 0.0979, 0.6551, 0.8141], ["H", 0.2542, 0.6812, 0.2401], ["H", 0.3398, 0.6085, 0.2283], ["H", 0.0867, 0.2194, 0.2105], ["H", 0.5827, 0.0722, 0.2087], ["H", 0.2738, 0.1526, 0.8214], ["H", 0.2722, 0.3604, 0.8235], ["H", 0.8798, 0.6463, 0.839], ["H", 0.2564, 0.6872, 0.9205]]}, "structure_after_r2scan": {"lattice_angstrom": [[11.424, 0.0, 0.0], [-5.712, 9.894, 0.0], [0.0, 0.0, 26.496]], "sites_fractional": [["W", 0.1228, 0.6023, 0.0581], ["Se", 0.7893, 0.2688, 0.9949], ["Se", 0.7894, 0.2704, 0.1212], ["W", 0.29, 0.9393, 0.0583], ["Se", 0.9572, 0.6034, 0.9946], ["Se", 0.9553, 0.6013, 0.1198], ["W", 0.1237, 0.1037, 0.0581], ["Se", 0.7897, 0.77, 0.9952], ["Se", 0.7909, 0.7697, 0.1215], ["W", 0.2893, 0.4367, 0.0587], ["Se", 0.9561, 0.103, 0.9954], ["Se", 0.9567, 0.1033, 0.1211], ["W", 0.4576, 0.7707, 0.059], ["Se", 0.1228, 0.4355, 0.9953], ["Se", 0.1218, 0.436, 0.1216], ["W", 0.457, 0.2709, 0.0579], ["Se", 0.1233, 0.9374, 0.9949], ["Se", 0.1228, 0.9371, 0.1213], ["W", 0.6235, 0.6035, 0.0584], ["Se", 0.2899, 0.2711, 0.9952], ["Se", 0.2904, 0.27, 0.1214], ["W", 0.7894, 0.9361, 0.0584], ["Se", 0.4562, 0.6038, 0.9957], ["Se", 0.4568, 0.6032, 0.1218], ["W", 0.6227, 0.103, 0.0583], ["Se", 0.2913, 0.7725, 0.997], ["Se", 0.2891, 0.7714, 0.1213], ["W", 0.7892, 0.4359, 0.0573], ["Se", 0.457, 0.1043, 0.9949], ["Se", 0.4564, 0.1048, 0.1213], ["W", 0.957, 0.7702, 0.0579], ["Se", 0.6229, 0.4376, 0.9947], ["Se", 0.6239, 0.4366, 0.1211], ["W", 0.9562, 0.27, 0.0582], ["Se", 0.623, 0.9362, 0.9954], ["Se", 0.6238, 0.9373, 0.1219], ["O", 0.5865, 0.0648, 0.8003], ["O", 0.1719, 0.769, 0.5782], ["O", 0.0025, 0.4746, 0.5748], ["O", 0.0187, 0.0876, 0.5273], ["O", 0.6429, 0.4665, 0.3356], ["Si", 0.8959, 0.1056, 0.3696], ["Si", 0.4182, 0.5906, 0.3285], ["Si", 0.8951, 0.6036, 0.2483], ["La", 0.1849, 0.4307, 0.4054], ["Si", 0.4651, 0.9132, 0.7852], ["Si", 0.0988, 0.8131, 0.2628], ["O", 0.8292, 0.352, 0.6443], ["O", 0.2661, 0.0225, 0.5625], ["La", 0.2554, 0.2411, 0.5308], ["O", 0.2698, 0.6755, 0.4379], ["O", 0.5402, 0.8322, 0.7666], ["Si", 0.5869, 0.8406, 0.6525], ["O", 0.1637, 0.3771, 0.4974], ["O", 0.0746, 0.3635, 0.6453], ["O", 0.1118, 0.8658, 0.6846], ["O", 0.5726, 0.1547, 0.6075], ["Si", 0.8351, 0.8315, 0.3655], ["O", 0.0769, 0.5222, 0.3584], ["La", 0.1713, 0.2458, 0.7214], ["Si", 0.2415, 0.6769, 0.8367], ["Si", 0.6654, 0.2479, 0.6527], ["Si", 0.5783, 0.8645, 0.5355], ["Si", 0.6789, 0.1611, 0.3885], ["La", 0.5178, 0.2152, 0.7628], ["O", 0.3689, 0.9386, 0.7454], ["O", 0.9069, 0.4738, 0.2387], ["O", 0.8821, 0.197, 0.5852], ["O", 0.4358, 0.7406, 0.3312], ["Si", 0.7237, 0.6847, 0.6787], ["O", 0.1406, 0.6102, 0.6668], ["La", 0.6112, 0.5405, 0.4392], ["La", 0.0644, 0.6839, 0.4018], ["O", 0.5418, 0.0595, 0.2348], ["O", 0.8166, 0.5303, 0.4293], ["La", 0.1787, 0.1718, 0.3081], ["O", 0.9964, 0.4767, 0.4661], ["O", 0.3018, 0.0374, 0.3749], ["Si", 0.024, 0.9411, 0.6902], ["O", 0.9508, 0.8189, 0.3956], ["O", 0.5911, 0.7059, 0.676], ["O", 0.0594, 0.0711, 0.6555], ["O", 0.9945, 0.7418, 0.2145], ["O", 0.8651, 0.8288, 0.6774], ["O", 0.1514, 0.9688, 0.2751], ["La", 0.45, 0.583, 0.7567], ["O", 0.3602, 0.8368, 0.833], ["O", 0.7638, 0.7287, 0.3199], ["O", 0.2663, 0.5833, 0.7979], ["O", 0.9197, 0.0946, 0.4288], ["O", 0.0953, 0.251, 0.243], ["O", 0.0393, 0.9951, 0.7479], ["O", 0.423, 0.2394, 0.3005], ["La", 0.3995, 0.0038, 0.2952], ["O", 0.4257, 0.3888, 0.7097], ["O", 0.2313, 0.6176, 0.8928], ["La", 0.3447, 0.9523, 0.6406], ["O", 0.4471, 0.568, 0.3885], ["O", 0.7384, 0.5718, 0.2465], ["O", 0.2319, 0.7989, 0.2629], ["O", 0.2306, 0.2239, 0.3971], ["O", 0.2492, 0.6034, 0.2262], ["O", 0.7284, 0.6056, 0.6304], ["La", 0.9019, 0.8733, 0.4782], ["O", 0.3015, 0.3581, 0.7978], ["O", 0.3017, 0.1098, 0.806], ["Si", 0.5402, 0.3044, 0.3417], ["O", 0.6531, 0.165, 0.7043], ["O", 0.7106, 0.4194, 0.7847], ["Si", 0.4465, 0.308, 0.6631], ["O", 0.4866, 0.2935, 0.4], ["Si", 0.2111, 0.5223, 0.6489], ["O", 0.6062, 0.3467, 0.6705], ["La", 0.0589, 0.4279, 0.2803], ["O", 0.9934, 0.8462, 0.5749], ["O", 0.5681, 0.0608, 0.4287], ["O", 0.6169, 0.2141, 0.3434], ["O", 0.0132, 0.2443, 0.3454], ["O", 0.7264, 0.9709, 0.67], ["O", 0.52, 0.5784, 0.2869], ["O", 0.8762, 0.686, 0.8065], ["O", 0.8081, 0.2905, 0.4138], ["O", 0.3053, 0.5601, 0.6002], ["O", 0.4081, 0.3386, 0.6084], ["O", 0.447, 0.8307, 0.6606], ["La", 0.9237, 0.2228, 0.4965], ["O", 0.7362, 0.324, 0.5005], ["La", 0.1578, 0.8857, 0.78], ["La", 0.4985, 0.8063, 0.4151], ["O", 0.7298, 0.9646, 0.5149], ["O", 0.9133, 0.5851, 0.7215], ["Si", 0.6625, 0.5851, 0.2956], ["O", 0.72, 0.802, 0.4084], ["O", 0.4803, 0.9273, 0.5411], ["O", 0.4919, 0.7213, 0.5057], ["O", 0.36, 0.1515, 0.6833], ["O", 0.4656, 0.4251, 0.5038], ["O", 0.9818, 0.2615, 0.7508], ["O", 0.7211, 0.6766, 0.5096], ["Si", 0.9459, 0.3434, 0.6102], ["O", 0.702, 0.6198, 0.7352], ["Si", 0.3269, 0.1611, 0.4112], ["La", 0.9663, 0.6417, 0.6267], ["La", 0.8816, 0.9869, 0.5952], ["O", 0.9045, 0.9835, 0.34], ["O", 0.2639, 0.4961, 0.703], ["Si", 0.8355, 0.4138, 0.455], ["Si", 0.1362, 0.8744, 0.5475], ["O", 0.0994, 0.8298, 0.489], ["O", 0.2713, 0.4589, 0.3179], ["La", 0.0573, 0.4932, 0.7466], ["La", 0.2129, 0.6085, 0.5226], ["La", 0.5464, 0.5719, 0.5679], ["O", 0.7411, 0.0779, 0.3595], ["Si", 0.7997, 0.5672, 0.7621], ["O", 0.9833, 0.6892, 0.301], ["O", 0.3335, 0.1386, 0.4711], ["La", 0.765, 0.0738, 0.7482], ["O", 0.6149, 0.8215, 0.5922], ["La", 0.5164, 0.134, 0.5136], ["O", 0.1039, 0.6687, 0.8151], ["H", 0.2561, 0.6907, 0.2384], ["H", 0.3392, 0.6165, 0.2246], ["H", 0.067, 0.2112, 0.21], ["H", 0.6191, 0.1082, 0.2134], ["H", 0.287, 0.1823, 0.8176], ["H", 0.2566, 0.3743, 0.8255], ["H", 0.9135, 0.6546, 0.8324], ["H", 0.2501, 0.677, 0.9214]]}, "definitions": "The barrier for holes is the channel's valence edge less the insulator's, and that for electrons is the insulator's conduction edge less the channel's. By our own rule, the glass's valence edge passes over one filled level for every 20 anions, which in oxides usually puts it 0.2 to 0.7 eV under the highest, and with nitrogen can put it further. Its conduction edge passes over up to as many empty levels that are spread over fewer than ten atoms.", "run_times": ["r²SCAN and HSE06 on the channel in our DFT code, 2 runs (3 to 12 atoms): 24 to 45 s each on 16 vCPUs (AMD EPYC, Intel Xeon).", "melt, quench and vibrations of the glass with PET-MAD, 6 runs (99 atoms): 2,179 to 2,580 s each on 4 vCPUs (AMD EPYC).", "r²SCAN relaxation of the glass in our DFT code, 6 runs (99 atoms): 121 to 336 s each on 16 vCPUs (AMD EPYC, Intel Xeon).", "levels of the glass in our DFT code, once with HSE06 and twice with dielectric-dependent PBE0, 6 runs (99 atoms): 197 to 767 s each on 16 vCPUs (AMD EPYC, Intel Xeon).", "melt and quench of the film with PET-MAD, 16 runs (133 atoms): 1,903 to 3,085 s each on 4 vCPUs (AMD EPYC).", "relaxation of the sheet on the film with PET-MAD and D3, 16 runs (169 atoms): 377 to 664 s each on 4 vCPUs (AMD EPYC).", "r²SCAN+rVV10 relaxation of the stack in our DFT code, 16 runs (169 atoms): 89 to 166 s each on 16 vCPUs (AMD EPYC, Intel Xeon)."]}